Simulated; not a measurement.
{"formula": "Mn2(BO3)F", "space_group": "Pnma", "property": "infrared spectrum", "method": {"name": "r²SCAN+U (U = 1.7 eV on Mn), from the harmonic vibrations at Γ and the Born charges, with those charges from Berry phases, and with the electronic permittivity in HSE06", "program": "dft", "known_error": "In our tests of r²SCAN on 200 measured infrared and Raman lines of 41 crystals, half of the frequencies were within 1.6% and nine in ten within 7%, soft ones worst, but no intensity was compared with a measurement; none of those tests was on a magnet."}, "notes": ["In our tests HSE06's electronic permittivity was 5% below the measured one in MnO, and 7 to 25% below PBEsol+U's in four oxides.", "By symmetry, the optical modes are 14Ag + 7B1g + 14B2g + 7B3g, seen in Raman spectra alone; 13B1u + 6B2u + 13B3u, seen in infrared spectra alone; and 7Au, seen in neither.", "Only a few kinds of bond are examined in naming a mode's motion, so it may also stretch others.", "The magnetic order has less symmetry than the atoms, and the modes are averaged over its domains, so any splitting that it causes is left out.", "The lines are at their harmonic, transverse frequencies. Stability away from Γ wasn't calculated. Intensities are areas, averaged over directions and for a mole of the formula as it's written. A relative one has the largest as 100, and is null where symmetry forbids the line. Brackets give the direction of the field that is absorbed. Only the main shares of the kinetic energy are given.", "The remaining notes are on the crystal's structure and ground state.", "In our tests on oxides of divalent Mn or Ni, the gap in r²SCAN with a U was mostly too narrow, by up to 1.8 eV.", "r²SCAN+U can choose the wrong magnetic order, or give one to a crystal that really has none."], "caution": "The crystal's structure or ground state is in some doubt; see the notes after the results.", "values": {"infrared_active_lines": 32, "strongest_line_cm-1": 1202, "its_intensity_km_per_mol": 1441, "total_intensity_km_per_mol": 4600, "highest_polar_longitudinal_frequency_cm-1": 1390, "lines": [{"frequency_cm-1": 73, "symmetry": "Au", "relative_intensity": null, "raman_active": false, "kinetic_energy": "Mn 71%, O 28%"}, {"frequency_cm-1": 73, "symmetry": "B1g", "relative_intensity": null, "raman_active": true, "kinetic_energy": "Mn 71%, O 25%"}, {"frequency_cm-1": 81, "symmetry": "B2g", "relative_intensity": null, "raman_active": true, "kinetic_energy": "Mn 66%, O 27%"}, {"frequency_cm-1": 82, "symmetry": "Ag", "relative_intensity": null, "raman_active": true, "kinetic_energy": "Mn 70%, O 22%"}, {"frequency_cm-1": 84, "symmetry": "Au", "relative_intensity": null, "raman_active": false, "kinetic_energy": "Mn 67%, F 17%, O 16%"}, {"frequency_cm-1": 87, "symmetry": "B3g", "relative_intensity": null, "raman_active": true, "kinetic_energy": "Mn 65%, O 34%"}, {"frequency_cm-1": 93, "symmetry": "B3u (∥ a)", "relative_intensity": 0, "raman_active": false, "kinetic_energy": "Mn 56%, O 40%"}, {"frequency_cm-1": 102, "symmetry": "Ag", "relative_intensity": null, "raman_active": true, "kinetic_energy": "Mn 76%, O 16%"}, {"frequency_cm-1": 109, "symmetry": "B3g", "relative_intensity": null, "raman_active": true, "kinetic_energy": "Mn 68%, O 23%"}, {"frequency_cm-1": 111, "symmetry": "B2u (∥ b)", "relative_intensity": 1, "raman_active": false, "kinetic_energy": "Mn 73%, O 22%"}, {"frequency_cm-1": 119, "symmetry": "B1u (∥ c)", "relative_intensity": 0, "raman_active": false, "kinetic_energy": "Mn 66%, O 22%"}, {"frequency_cm-1": 122, "symmetry": "B1g", "relative_intensity": null, "raman_active": true, "kinetic_energy": "Mn 78%, O 18%"}, {"frequency_cm-1": 126, "symmetry": "B3u (∥ a)", "relative_intensity": 0, "raman_active": false, "kinetic_energy": "Mn 47%, O 32%, F 18%"}, {"frequency_cm-1": 143, "symmetry": "Ag", "relative_intensity": null, "raman_active": true, "kinetic_energy": "Mn 65%, O 25%"}, {"frequency_cm-1": 146, "symmetry": "B1u (∥ c)", "relative_intensity": 9, "raman_active": false, "kinetic_energy": "O 64%, Mn 28%"}, {"frequency_cm-1": 161, "symmetry": "B3g", "relative_intensity": null, "raman_active": true, "kinetic_energy": "O 63%, Mn 25%", "motion": "stretches Mn–O"}, {"frequency_cm-1": 161, "symmetry": "B2u (∥ b)", "relative_intensity": 7, "raman_active": false, "kinetic_energy": "O 77%, Mn 16%", "motion": "turns BO₃ groups"}, {"frequency_cm-1": 164, "symmetry": "Au", "relative_intensity": null, "raman_active": false, "kinetic_energy": "O 86%", "motion": "stretches Mn–O"}, {"frequency_cm-1": 165, "symmetry": "B1g", "relative_intensity": null, "raman_active": true, "kinetic_energy": "O 90%", "motion": "turns BO₃ groups"}, {"frequency_cm-1": 178, "symmetry": "B1u (∥ c)", "relative_intensity": 5, "raman_active": false, "kinetic_energy": "Mn 84%"}, {"frequency_cm-1": 178, "symmetry": "B3u (∥ a)", "relative_intensity": 0, "raman_active": false, "kinetic_energy": "Mn 80%"}, {"frequency_cm-1": 182, "symmetry": "B2g", "relative_intensity": null, "raman_active": true, "kinetic_energy": "Mn 85%"}, {"frequency_cm-1": 184, "symmetry": "Ag", "relative_intensity": null, "raman_active": true, "kinetic_energy": "O 65%, Mn 26%", "motion": "shifts BO₃ groups"}, {"frequency_cm-1": 212, "symmetry": "B2g", "relative_intensity": null, "raman_active": true, "kinetic_energy": "Mn 46%, O 42%"}, {"frequency_cm-1": 215, "symmetry": "B2u (∥ b)", "relative_intensity": 6, "raman_active": false, "kinetic_energy": "F 78%", "motion": "stretches Mn–F"}, {"frequency_cm-1": 216, "symmetry": "Au", "relative_intensity": null, "raman_active": false, "kinetic_energy": "F 75%", "motion": "stretches Mn–F"}, {"frequency_cm-1": 220, "symmetry": "B1u (∥ c)", "relative_intensity": 2, "raman_active": false, "kinetic_energy": "Mn 64%, F 17%, O 16%"}, {"frequency_cm-1": 222, "symmetry": "B2g", "relative_intensity": null, "raman_active": true, "kinetic_energy": "Mn 88%"}, {"frequency_cm-1": 232, "symmetry": "B2g", "relative_intensity": null, "raman_active": true, "kinetic_energy": "Mn 59%, O 36%"}, {"frequency_cm-1": 239, "symmetry": "B3u (∥ a)", "relative_intensity": 0, "raman_active": false, "kinetic_energy": "Mn 64%, F 25%", "motion": "stretches Mn–F"}, {"frequency_cm-1": 241, "symmetry": "Ag", "relative_intensity": null, "raman_active": true, "kinetic_energy": "F 74%, Mn 20%", "motion": "stretches Mn–F"}, {"frequency_cm-1": 248, "symmetry": "B1g", "relative_intensity": null, "raman_active": true, "kinetic_energy": "F 63%, O 31%"}, {"frequency_cm-1": 251, "symmetry": "B3g", "relative_intensity": null, "raman_active": true, "kinetic_energy": "F 65%, O 33%", "motion": "stretches Mn–F"}, {"frequency_cm-1": 258, "symmetry": "Ag", "relative_intensity": null, "raman_active": true, "kinetic_energy": "Mn 41%, O 40%"}, {"frequency_cm-1": 259, "symmetry": "B2g", "relative_intensity": null, "raman_active": true, "kinetic_energy": "F 83%", "motion": "stretches Mn–F"}, {"frequency_cm-1": 260, "symmetry": "B1u (∥ c)", "relative_intensity": 1, "raman_active": false, "kinetic_energy": "Mn 35%, F 35%, O 27%"}, {"frequency_cm-1": 269, "symmetry": "B3u (∥ a)", "relative_intensity": 37, "raman_active": false, "kinetic_energy": "Mn 39%, O 32%, F 25%", "motion": "stretches Mn–O and Mn–F"}, {"frequency_cm-1": 285, "symmetry": "Au", "relative_intensity": null, "raman_active": false, "kinetic_energy": "O 61%, Mn 26%", "motion": "stretches Mn–O"}, {"frequency_cm-1": 286, "symmetry": "B2u (∥ b)", "relative_intensity": 18, "raman_active": false, "kinetic_energy": "O 67%, Mn 23%", "motion": "stretches Mn–O"}, {"frequency_cm-1": 293, "symmetry": "Ag", "relative_intensity": null, "raman_active": true, "kinetic_energy": "Mn 60%, O 28%", "motion": "stretches Mn–O"}, {"frequency_cm-1": 300, "symmetry": "B1g", "relative_intensity": null, "raman_active": true, "kinetic_energy": "O 47%, F 28%, Mn 22%", "motion": "stretches Mn–O and Mn–F"}, {"frequency_cm-1": 300, "symmetry": "B1u (∥ c)", "relative_intensity": 7, "raman_active": false, "kinetic_energy": "F 67%, O 18%", "motion": "stretches Mn–F"}, {"frequency_cm-1": 302, "symmetry": "B3g", "relative_intensity": null, "raman_active": true, "kinetic_energy": "O 55%, Mn 21%, F 20%", "motion": "stretches Mn–O"}, {"frequency_cm-1": 320, "symmetry": "Au", "relative_intensity": null, "raman_active": false, "kinetic_energy": "O 75%, Mn 22%", "motion": "turns BO₃ groups"}, {"frequency_cm-1": 322, "symmetry": "B1g", "relative_intensity": null, "raman_active": true, "kinetic_energy": "O 67%, Mn 20%", "motion": "stretches Mn–O"}, {"frequency_cm-1": 322, "symmetry": "B2u (∥ b)", "relative_intensity": 3, "raman_active": false, "kinetic_energy": "O 73%, Mn 21%", "motion": "turns BO₃ groups"}, {"frequency_cm-1": 322, "symmetry": "B3u (∥ a)", "relative_intensity": 0, "raman_active": false, "kinetic_energy": "F 53%, Mn 28%, O 16%", "motion": "stretches Mn–F"}, {"frequency_cm-1": 325, "symmetry": "B3g", "relative_intensity": null, "raman_active": true, "kinetic_energy": "O 69%, Mn 19%", "motion": "turns BO₃ groups"}, {"frequency_cm-1": 331, "symmetry": "B2g", "relative_intensity": null, "raman_active": true, "kinetic_energy": "O 75%", "motion": "shifts BO₃ groups"}, {"frequency_cm-1": 332, "symmetry": "B1u (∥ c)", "relative_intensity": 14, "raman_active": false, "kinetic_energy": "O 70%, Mn 17%", "motion": "stretches Mn–O"}, {"frequency_cm-1": 334, "symmetry": "Ag", "relative_intensity": null, "raman_active": true, "kinetic_energy": "O 53%, Mn 37%", "motion": "stretches Mn–O"}, {"frequency_cm-1": 341, "symmetry": "B3u (∥ a)", "relative_intensity": 0, "raman_active": false, "kinetic_energy": "F 41%, O 36%, Mn 22%", "motion": "stretches Mn–F and Mn–O"}, {"frequency_cm-1": 354, "symmetry": "B3u (∥ a)", "relative_intensity": 0, "raman_active": false, "kinetic_energy": "O 66%, F 18%", "motion": "shifts BO₃ groups"}, {"frequency_cm-1": 370, "symmetry": "B2g", "relative_intensity": null, "raman_active": true, "kinetic_energy": "F 84%", "motion": "stretches Mn–F"}, {"frequency_cm-1": 375, "symmetry": "Ag", "relative_intensity": null, "raman_active": true, "kinetic_energy": "F 82%, O 16%", "motion": "stretches Mn–F"}, {"frequency_cm-1": 382, "symmetry": "B1u (∥ c)", "relative_intensity": 0, "raman_active": false, "kinetic_energy": "F 45%, Mn 30%, O 18%", "motion": "stretches Mn–F"}, {"frequency_cm-1": 389, "symmetry": "B2g", "relative_intensity": null, "raman_active": true, "kinetic_energy": "O 55%, Mn 26%", "motion": "shifts BO₃ groups"}, {"frequency_cm-1": 579, "symmetry": "B3u (∥ a)", "relative_intensity": 0, "raman_active": false, "kinetic_energy": "O 88%", "motion": "bends BO₃ groups"}, {"frequency_cm-1": 587, "symmetry": "B2g", "relative_intensity": null, "raman_active": true, "kinetic_energy": "O 89%", "motion": "bends BO₃ groups"}, {"frequency_cm-1": 594, "symmetry": "B1u (∥ c)", "relative_intensity": 0, "raman_active": false, "kinetic_energy": "O 88%", "motion": "bends BO₃ groups"}, {"frequency_cm-1": 596, "symmetry": "Ag", "relative_intensity": null, "raman_active": true, "kinetic_energy": "O 90%", "motion": "bends BO₃ groups"}, {"frequency_cm-1": 616, "symmetry": "Ag", "relative_intensity": null, "raman_active": true, "kinetic_energy": "O 90%", "motion": "bends BO₃ groups"}, {"frequency_cm-1": 618, "symmetry": "B1u (∥ c)", "relative_intensity": 0, "raman_active": false, "kinetic_energy": "O 90%", "motion": "bends BO₃ groups"}, {"frequency_cm-1": 621, "symmetry": "B3u (∥ a)", "relative_intensity": 0, "raman_active": false, "kinetic_energy": "O 90%", "motion": "bends BO₃ groups"}, {"frequency_cm-1": 622, "symmetry": "B2g", "relative_intensity": null, "raman_active": true, "kinetic_energy": "O 92%", "motion": "bends BO₃ groups"}, {"frequency_cm-1": 717, "symmetry": "Au", "relative_intensity": null, "raman_active": false, "kinetic_energy": "B 78%, O 22%", "motion": "bends BO₃ groups"}, {"frequency_cm-1": 718, "symmetry": "B3g", "relative_intensity": null, "raman_active": true, "kinetic_energy": "B 77%, O 22%", "motion": "bends BO₃ groups"}, {"frequency_cm-1": 718, "symmetry": "B1g", "relative_intensity": null, "raman_active": true, "kinetic_energy": "B 77%, O 23%", "motion": "bends BO₃ groups"}, {"frequency_cm-1": 718, "symmetry": "B2u (∥ b)", "relative_intensity": 12, "raman_active": false, "kinetic_energy": "B 78%, O 22%", "motion": "bends BO₃ groups"}, {"frequency_cm-1": 935, "symmetry": "B2g", "relative_intensity": null, "raman_active": true, "kinetic_energy": "O 99%", "motion": "stretches B–O symmetrically"}, {"frequency_cm-1": 937, "symmetry": "B3u (∥ a)", "relative_intensity": 0, "raman_active": false, "kinetic_energy": "O 98%", "motion": "stretches B–O symmetrically"}, {"frequency_cm-1": 939, "symmetry": "B1u (∥ c)", "relative_intensity": 0, "raman_active": false, "kinetic_energy": "O 99%", "motion": "stretches B–O symmetrically"}, {"frequency_cm-1": 945, "symmetry": "Ag", "relative_intensity": null, "raman_active": true, "kinetic_energy": "O 99%", "motion": "stretches B–O symmetrically"}, {"frequency_cm-1": 1199, "symmetry": "Ag", "relative_intensity": null, "raman_active": true, "kinetic_energy": "B 77%, O 23%", "motion": "stretches B–O antisymmetrically"}, {"frequency_cm-1": 1202, "symmetry": "B1u (∥ c)", "relative_intensity": 100, "raman_active": false, "kinetic_energy": "B 77%, O 23%", "motion": "stretches B–O antisymmetrically"}, {"frequency_cm-1": 1242, "symmetry": "B3u (∥ a)", "relative_intensity": 77, "raman_active": false, "kinetic_energy": "B 75%, O 25%", "motion": "stretches B–O antisymmetrically"}, {"frequency_cm-1": 1284, "symmetry": "B2g", "relative_intensity": null, "raman_active": true, "kinetic_energy": "B 74%, O 26%", "motion": "stretches B–O antisymmetrically"}, {"frequency_cm-1": 1284, "symmetry": "Ag", "relative_intensity": null, "raman_active": true, "kinetic_energy": "B 74%, O 26%", "motion": "stretches B–O antisymmetrically"}, {"frequency_cm-1": 1339, "symmetry": "B3u (∥ a)", "relative_intensity": 15, "raman_active": false, "kinetic_energy": "B 71%, O 28%", "motion": "stretches B–O antisymmetrically"}, {"frequency_cm-1": 1352, "symmetry": "B2g", "relative_intensity": null, "raman_active": true, "kinetic_energy": "B 70%, O 29%", "motion": "stretches B–O antisymmetrically"}, {"frequency_cm-1": 1353, "symmetry": "B1u (∥ c)", "relative_intensity": 0, "raman_active": false, "kinetic_energy": "B 70%, O 30%", "motion": "stretches B–O antisymmetrically"}]}, "structure": {"cell": {"a": 9.755, "b": 3.281, "c": 9.642}, "sites": [["Mn", "4c", 0.0922, 0.25, 0.1766], ["Mn", "4c", 0.1386, 0.25, 0.5743], ["B", "4c", 0.1797, 0.25, 0.869], ["O", "4c", 0.0404, 0.25, 0.8531], ["O", "4c", 0.2364, 0.25, 0.0012], ["O", "4c", 0.2635, 0.25, 0.7532], ["F", "4c", 0.0082, 0.25, 0.3907]], "relaxed_in": "r²SCAN+U (U = 1.7 eV on Mn)", "starting_structure": "a guess, made by putting other elements into another crystal's structure, and relaxing or resizing it with learned potentials"}, "ground_state": {"method": "r²SCAN+U", "program": "dft", "energy_above_hull_meV_per_atom": 0, "magnetic_order": "antiferromagnetic"}, "notes_on_the_results": {"notes": ["The Born charges, as means over directions and each element's atoms, are 2.39 for Mn, 2.14 for B, −1.86 for O and −1.32 for F. A line's dipole needn't follow from the mean Born charges, since their principal values run from 0.47 to 3.10 for B and from −2.73 to −1.32 for O.", "The remaining notes are on the crystal's structure and ground state.", "In rougher runs, whose k-points may differ, another magnetic order lies only 2.6 meV per Mn above the one that is given, and has a gap in r²SCAN+U that is about 0.4 eV narrower.", "In its magnetic order, a distortion shifts atoms by up to 0.01 Å, which is averaged out in the structure that is given."]}, "run_times": {"this_property": ["r²SCAN+U finite-difference Γ-point phonons with their ground state (56 atoms, 16 k-points, spin-polarised): 21 min on 16 vCPUs (Intel Xeon).", "r²SCAN+U single point with Berry-phase polarisation, 43 runs (56 atoms, 36 k-points, spin-polarised): 32 s to 2.1 min each on 16 vCPUs, summing to 61 min.", "HSE06 single point (56 atoms, 6 k-points, spin-polarised): 96 s on 16 vCPUs (Intel Xeon).", "HSE06 DFPT permittivity and Born charges with their ground state (56 atoms, 6 k-points, further k-points of its own for the field's response, spin-polarised): 21 min on 32 vCPUs (Intel Xeon).", "Together these used 34 vCPU-hours."]}}